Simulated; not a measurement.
{"material": "amorphous SiO₂/largely crystalline HfO₂ with an oxide layer of 50% Sm and 50% Sr", "family": "dipole layers between amorphous silica and largely crystalline hafnia", "design": {"dopant": "Sm", "codopant": "Sr", "share": 50}, "added_cations_1e14_per_cm2": {"Sm": 3.63, "Sr": 3.63}, "method": "Learned potentials made this structure. NEP89 quenched the two films, and PET-MAD relaxed them, and then, with every mass set to 25 u, melted the middle of the stack at 5000 K, held it at 3200 K for 4.5 ps, cooled it to 1400 K in 9 ps and then to 100 K, and relaxed it. r²SCAN in our DFT code at 500 eV (PAW, Γ point, dipole correction) then relaxed it for up to 12 steps, towards 0.12 eV/Å. Atoms tagged 0 stayed where the potentials put them, and those tagged 2 moved as one body. The undoped stacks' and crystalline oxides' values were calculated beforehand in our DFT code, with the same PAW files. A threshold shift is the vacuum step of a blank, which is the same stack with a layer of HfO₂, less this stack's. The learned potential is poor for open 4f shells, so it melted Y in place of Sm, and only the DFT relaxation tells the two apart. There Sm is trivalent, with its 4f electrons held in the core, so their levels are left out of the gap.", "check_against_measurements": "This method missed its check: for six elements, differences between mean shifts were 0.32 V off, where 0.25 was allowed and predicting no change gives 0.44. That supports a large change's direction, and not its size. The other quantities are unchecked. No measured shift was compared for Sm. Measured with Sr alone, in other stacks: the most negative of five caps of unknown dose (Kirsch et al., Applied Physics Letters, 2008), whose shifts were 0.25 to 0.6 V in size (Sivasubramani et al., VLSI Symposium 2007).", "limits": "There is no silicon channel, gate metal or fixed charge, and the layer was put at the interface by hand. The potentials have no explicit long-range electrostatics. PET-MAD's energies favour large dipoles more than r²SCAN's do, so it probably exaggerates differences between layers. The slab's free faces can set its gap. The melt's height is fixed by an assumed volume for each oxide, which the added thickness mostly repeats.", "note": "This is one small glass. Its step scatters from glass to glass by 0.6 to 1.2 V, depending on the layer, so only the mean of many is a prediction. A state's shares are as our DFT code divides it among the atoms, and another division would give other shares.", "caution": "Some of these results are doubtful; see the notes after them.", "zero_of_the_shifts": "The blank only adds HfO₂ to HfO₂, which should shift nothing, yet its vacuum step lies 0.26 ± 0.05 V from that of the stack with no layer, for an unknown cause. So the zero of these shifts is unsure by about that much, and those from the blank were mostly more negative than the measured ones.", "threshold_shift_of_all_cells_V": {"mean": -0.923, "standard_error": 0.067, "cells": 128, "mean_from_the_stack_with_no_layer": -0.659}, "r2SCAN": {"vacuum_step_hafnia_less_silica_eV": -1.091, "slab_gap_eV": 4.213, "highest_filled_state_shares": {"O": 0.95, "Si": 0.0, "Hf": 0.04, "Sm": 0.01, "Sr": 0.0}, "lowest_empty_state_shares": {"O": 0.39, "Si": 0.0, "Hf": 0.61, "Sm": 0.0, "Sr": 0.0}, "threshold_shift_V": 0.123, "largest_force_left_eV_per_angstrom": 2.052, "dopants": {"Sm": {"effective_coordination_number": 5.38, "oxygen_bond_angstrom": 2.299, "share_of_its_oxygens_on_Si": 0.29, "share_of_its_oxygens_on_Hf": 0.81}, "Sr": {"effective_coordination_number": 5.54, "oxygen_bond_angstrom": 2.543, "share_of_its_oxygens_on_Si": 0.55, "share_of_its_oxygens_on_Hf": 0.59}}, "Si_O_Si_bridges": 43, "oxygens_on_one_Si": 10, "O_O_bonds": 0}, "structure_from_the_learned_potentials": {"cell_angstrom": [10.5, 10.5, 29.0], "elements": "O O O Si O O Si O O Si Si Si O O Si Si O Si O Si O Si Si Si O O Si O Si O O O Si Si O O Si O O Si O O Si O O O O O O O O O O Si O Si Si O O Si O O O O O O O O Si O O O O Hf Hf O O O O O O O O Hf Hf O O Hf O O O Hf O O O O Hf Hf O O O O Hf O Hf O O O Hf O Hf Hf O O O O O Hf Hf Hf O O O Hf Hf O O Hf O Hf O O O Hf O Hf O O O O Hf O Hf O O Sm Sr Sm O O Sm O Sr Sr O Sm Sr O O O O O", "tags": "011011110011110001000010000011011101011110111101000011001110011110001010212112212221211212111111112222111222212212111221122122111222221121122211111111111111111111", "positions_angstrom": [[9.99, 1.163, 5.24], [6.946, 1.329, 10.932], [4.929, 0.825, 12.44], [6.334, 0.602, 7.03], [0.018, 8.529, 9.148], [0.698, 4.338, 14.09], [10.233, 3.858, 15.278], [0.367, 9.632, 11.324], [8.33, 4.993, 7.732], [7.31, 4.896, 8.996], [10.496, 1.605, 9.093], [4.259, 8.757, 9.71], [8.139, 9.583, 10.829], [0.131, 2.794, 10.304], [10.016, 8.405, 7.62], [2.273, 7.023, 6.85], [2.165, 5.665, 5.952], [8.244, 6.289, 11.387], [5.89, 4.426, 8.316], [10.462, 2.546, 6.029], [2.137, 4.033, 8.021], [7.879, 7.685, 5.806], [3.833, 3.974, 11.244], [8.198, 4.75, 6.115], [9.816, 9.944, 7.119], [5.176, 10.099, 6.478], [4.969, 8.501, 6.7], [7.59, 0.715, 6.011], [6.454, 1.428, 12.53], [7.47, 6.199, 9.929], [8.616, 7.689, 7.244], [6.463, 2.961, 13.026], [9.739, 4.191, 10.224], [9.403, 9.092, 11.773], [2.608, 6.528, 8.375], [8.244, 3.738, 9.714], [9.007, 10.452, 5.794], [3.186, 3.826, 12.711], [2.659, 4.84, 10.452], [7.686, 0.357, 9.882], [2.49, 0.747, 11.507], [3.49, 7.952, 6.255], [5.28, 6.51, 11.877], [9.27, 7.481, 11.631], [9.076, 0.991, 9.421], [4.202, 2.546, 10.555], [8.546, 9.016, 5.043], [0.054, 4.574, 16.739], [6.987, 0.029, 8.395], [0.841, 7.789, 6.899], [8.214, 6.169, 5.273], [1.482, 3.083, 5.668], [4.874, 7.738, 10.853], [3.995, 0.971, 11.104], [6.249, 7.796, 5.962], [5.566, 3.624, 6.917], [1.896, 5.208, 9.096], [6.915, 6.571, 12.325], [1.142, 0.476, 9.176], [2.477, 4.132, 6.436], [10.492, 2.224, 7.612], [7.212, 0.486, 13.583], [4.603, 10.325, 10.037], [2.6, 8.787, 9.772], [5.082, 5.042, 11.207], [5.664, 2.043, 7.23], [4.088, 3.887, 6.289], [4.992, 8.235, 8.288], [1.142, 9.507, 9.895], [6.736, 4.058, 5.869], [0.271, 5.225, 9.437], [9.41, 3.754, 5.685], [3.508, 0.405, 21.943], [8.906, 0.548, 19.766], [2.096, 5.662, 22.428], [9.964, 5.421, 19.238], [2.326, 9.09, 20.326], [8.717, 2.163, 23.908], [8.718, 9.159, 23.909], [0.219, 7.74, 19.177], [0.981, 0.412, 22.143], [6.232, 3.913, 22.143], [0.659, 9.163, 23.955], [6.223, 5.492, 18.786], [10.012, 0.411, 23.535], [7.706, 4.051, 18.224], [2.495, 10.479, 18.018], [2.097, 9.162, 22.429], [10.037, 2.313, 19.564], [8.718, 5.663, 23.91], [7.773, 0.524, 18.064], [8.889, 3.849, 19.857], [7.489, 2.188, 20.223], [4.836, 9.12, 19.936], [7.593, 5.642, 20.355], [5.504, 8.668, 16.139], [3.643, 7.45, 19.857], [4.553, 6.964, 16.466], [8.76, 7.406, 21.951], [3.467, 9.16, 23.901], [8.76, 0.407, 21.952], [0.658, 2.163, 23.956], [10.32, 8.251, 14.826], [0.266, 9.758, 16.086], [1.146, 5.871, 18.101], [6.233, 0.414, 22.143], [3.507, 3.909, 21.945], [0.979, 3.912, 22.14], [4.76, 7.412, 23.53], [0.233, 7.178, 16.691], [7.348, 9.163, 22.436], [2.095, 2.163, 22.428], [7.928, 9.153, 20.173], [5.906, 2.162, 23.957], [2.213, 5.763, 20.228], [7.733, 7.176, 18.267], [2.28, 4.196, 18.193], [4.76, 0.411, 23.529], [10.012, 3.911, 23.534], [6.466, 2.197, 18.18], [2.702, 2.136, 20.184], [0.982, 7.411, 22.142], [6.233, 7.413, 22.145], [3.434, 4.051, 19.796], [4.76, 3.912, 23.529], [5.907, 5.662, 23.957], [5.131, 0.797, 18.617], [3.505, 0.22, 19.732], [6.095, 5.617, 16.514], [7.347, 2.163, 22.435], [3.465, 2.16, 23.899], [3.467, 5.663, 23.9], [0.66, 5.661, 23.955], [10.012, 7.411, 23.534], [5.132, 7.192, 18.37], [8.954, 7.313, 19.853], [3.509, 7.408, 21.944], [4.763, 5.651, 20.194], [10.398, 10.343, 18.788], [8.757, 3.91, 21.952], [7.347, 5.663, 22.437], [5.907, 9.164, 23.956], [1.056, 9.054, 17.832], [8.474, 7.492, 15.114], [4.552, 6.7, 13.295], [6.277, 9.228, 18.304], [1.269, 2.214, 12.805], [8.68, 6.015, 16.607], [5.124, 3.693, 18.674], [10.406, 2.254, 15.428], [2.418, 5.742, 13.771], [8.635, 4.303, 15.085], [8.578, 0.746, 15.519], [1.119, 2.047, 17.718], [6.579, 2.297, 16.228], [6.505, 3.914, 14.882], [6.62, 8.661, 13.912], [9.348, 9.421, 13.363], [1.194, 7.466, 13.783], [9.238, 4.986, 11.58], [2.63, 7.432, 17.989], [3.156, 5.847, 15.727]]}, "structure_after_r2SCAN": {"cell_angstrom": [10.5, 10.5, 29.0], "elements": "O O O Si O O Si O O Si Si Si O O Si Si O Si O Si O Si Si Si O O Si O Si O O O Si Si O O Si O O Si O O Si O O O O O O O O O O Si O Si Si O O Si O O O O O O O O Si O O O O Hf Hf O O O O O O O O Hf Hf O O Hf O O O Hf O O O O Hf Hf O O O O Hf O Hf O O O Hf O Hf Hf O O O O O Hf Hf Hf O O O Hf Hf O O Hf O Hf O O O Hf O Hf O O O O Hf O Hf O O Sm Sr Sm O O Sm O Sr Sr O Sm Sr O O O O O", "tags": "011011110011110001000010000011011101011110111101000011001110011110001010212112212221211212111111112222111222212212111221122122111222221121122211111111111111111111", "positions_angstrom": [[9.99, 1.163, 5.24], [6.913, 1.536, 10.605], [5.06, 0.84, 12.224], [6.334, 0.602, 7.03], [0.029, 8.56, 9.141], [0.542, 4.366, 13.62], [10.153, 3.902, 14.877], [0.306, 9.738, 11.26], [8.33, 4.993, 7.732], [7.31, 4.896, 8.996], [10.545, 1.636, 9.095], [4.25, 8.817, 9.678], [8.009, 9.688, 10.818], [0.133, 2.831, 10.293], [10.016, 8.405, 7.62], [2.273, 7.023, 6.85], [2.165, 5.665, 5.952], [8.202, 6.362, 11.336], [5.89, 4.426, 8.316], [10.462, 2.546, 6.029], [2.137, 4.033, 8.021], [7.879, 7.685, 5.806], [3.813, 4.0, 11.274], [8.198, 4.75, 6.115], [9.816, 9.944, 7.119], [5.176, 10.099, 6.478], [4.969, 8.501, 6.7], [7.59, 0.715, 6.011], [6.441, 1.724, 12.162], [7.419, 6.227, 9.891], [8.616, 7.689, 7.244], [6.229, 3.239, 12.423], [9.742, 4.236, 10.217], [9.336, 9.208, 11.678], [2.608, 6.528, 8.375], [8.252, 3.759, 9.724], [9.007, 10.452, 5.794], [3.248, 3.8, 12.76], [2.535, 4.804, 10.512], [7.707, 0.424, 9.786], [2.54, 0.651, 11.496], [3.49, 7.952, 6.255], [5.252, 6.632, 11.895], [9.166, 7.605, 11.54], [9.158, 0.947, 9.409], [4.099, 2.596, 10.48], [8.546, 9.016, 5.043], [-0.013, 4.684, 16.272], [6.987, 0.029, 8.395], [0.841, 7.789, 6.899], [8.214, 6.169, 5.273], [1.482, 3.083, 5.668], [4.899, 7.943, 10.948], [3.982, 0.998, 10.986], [6.249, 7.796, 5.962], [5.566, 3.624, 6.917], [1.882, 5.207, 9.098], [6.878, 6.59, 12.293], [1.204, 0.514, 9.156], [2.477, 4.132, 6.436], [10.492, 2.224, 7.612], [7.329, 1.069, 13.302], [4.552, 10.41, 9.858], [2.594, 8.776, 9.784], [4.879, 5.266, 11.138], [5.664, 2.043, 7.23], [4.088, 3.887, 6.289], [4.992, 8.235, 8.288], [1.156, 9.546, 9.88], [6.736, 4.058, 5.869], [0.252, 5.259, 9.394], [9.41, 3.754, 5.685], [3.293, 0.599, 21.505], [8.715, 0.769, 19.359], [1.88, 5.856, 21.99], [9.71, 5.658, 18.672], [2.104, 9.305, 19.897], [8.501, 2.357, 23.469], [8.503, 9.353, 23.47], [-0.192, 8.124, 18.836], [0.765, 0.606, 21.704], [6.016, 4.107, 21.705], [0.443, 9.357, 23.516], [5.958, 5.72, 18.279], [9.797, 0.605, 23.097], [7.488, 4.232, 17.772], [2.354, 10.683, 17.615], [1.881, 9.355, 21.99], [9.826, 2.576, 19.212], [8.502, 5.857, 23.472], [7.615, 0.732, 17.655], [8.658, 4.099, 19.419], [7.287, 2.398, 19.797], [4.617, 9.231, 19.422], [7.33, 5.812, 19.907], [5.487, 8.896, 15.523], [3.408, 7.628, 19.364], [4.664, 7.069, 15.566], [8.544, 7.6, 21.512], [3.251, 9.353, 23.463], [8.545, 0.601, 21.513], [0.443, 2.356, 23.517], [10.143, 8.362, 14.584], [0.118, 9.926, 15.764], [1.023, 6.021, 17.654], [6.017, 0.608, 21.704], [3.292, 4.103, 21.506], [0.764, 4.106, 21.702], [4.544, 7.606, 23.091], [0.015, 7.31, 16.33], [7.133, 9.357, 21.997], [1.879, 2.357, 21.989], [7.683, 9.376, 19.746], [5.691, 2.356, 23.518], [1.988, 5.904, 19.795], [7.4, 7.348, 17.835], [2.164, 4.362, 17.747], [4.544, 0.605, 23.09], [9.797, 4.105, 23.096], [6.266, 2.378, 17.8], [2.505, 2.329, 19.746], [0.766, 7.605, 21.703], [6.018, 7.607, 21.706], [3.259, 4.238, 19.372], [4.544, 4.105, 23.09], [5.691, 5.855, 23.518], [4.947, 1.002, 18.262], [3.327, 0.402, 19.327], [6.038, 5.671, 15.955], [7.131, 2.357, 21.996], [3.25, 2.354, 23.46], [3.252, 5.857, 23.461], [0.444, 5.854, 23.516], [9.797, 7.605, 23.096], [4.747, 7.275, 17.616], [8.626, 7.541, 19.429], [3.294, 7.601, 21.505], [4.565, 5.905, 19.715], [10.261, 10.717, 18.379], [8.542, 4.104, 21.513], [7.132, 5.856, 21.998], [5.691, 9.358, 23.518], [0.866, 9.283, 17.549], [8.324, 7.651, 14.732], [4.584, 6.832, 13.375], [6.048, 9.393, 17.739], [1.305, 2.088, 12.836], [8.508, 6.059, 16.237], [4.93, 3.885, 18.251], [10.474, 2.322, 15.067], [2.203, 5.856, 13.497], [8.546, 4.223, 14.693], [8.581, 0.93, 15.291], [0.993, 2.243, 17.433], [6.324, 2.336, 15.862], [6.341, 3.935, 14.44], [6.612, 9.16, 13.407], [9.172, 9.671, 13.21], [0.884, 7.547, 13.386], [9.224, 5.094, 11.529], [2.204, 7.691, 17.747], [2.887, 6.197, 15.518]]}, "notes_on_the_results": {"known_limit": "Where our DFT code holds a lanthanide's 4f shell in the core, it uses pslibrary's PAW files with an added f projector. That projector was set by agreement with VASP, so a repeat in VASP isn't wholly independent. "}, "run_times": ["melt and quench of 2 cells with the learned potential PET-MAD, 64 runs (162 atoms): 2,085 to 5,682 s each on 4 vCPUs (AMD EPYC, Intel Xeon).", "r²SCAN relaxation in our DFT code, 128 runs (162 atoms): 158 to 825 s each on 16 vCPUs (AMD EPYC, Intel Xeon).", "HSE06 single point in our DFT code, 4 runs (162 atoms): 717 to 1,024 s each on 16 vCPUs (Intel Xeon)."]}